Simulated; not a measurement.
{"formula": "Tl3MnBr6", "space_group": "P-1", "property": "a calculation that gave no result", "of": {"calculation": "the analysis of the band edges"}, "method": {"name": "the analysis of the band edges, for the crystal as relaxed in r²SCAN+U+rVV10 (U = 1.7 eV on Mn)", "program": "dft"}, "notes": ["The remaining notes are on the crystal's structure and ground state.", "In our tests on five chlorides and bromides, the gap in r²SCAN with a U was up to 1.5 eV too narrow.", "r²SCAN+U+rVV10 can choose the wrong magnetic order, or give one to a crystal that really has none."], "caution": "The crystal's structure or ground state is in some doubt; see the notes after the results.", "structure": {"cell": {"a": 7.138, "b": 13.43, "c": 13.647, "alpha": 73.64, "beta": 88.66, "gamma": 88.65}, "sites": [["Tl", "1a", 0, 0, 0], ["Tl", "1e", 0.5, 0.5, 0], ["Tl", "1f", 0.5, 0, 0.5], ["Tl", "1g", 0, 0.5, 0.5], ["Tl", "2i", 0.0244, 0.1695, 0.5811], ["Tl", "2i", 0.0475, 0.6769, 0.0718], ["Tl", "2i", 0.445, 0.4094, 0.3178], ["Tl", "2i", 0.456, 0.9355, 0.837], ["Mn", "2i", 0.0147, 0.7464, 0.75], ["Mn", "2i", 0.4735, 0.2588, 0.7478], ["Br", "2i", 0.1054, 0.1397, 0.1371], ["Br", "2i", 0.1089, 0.6381, 0.613], ["Br", "2i", 0.1368, 0.4204, 0.1359], ["Br", "2i", 0.1673, 0.1555, 0.8016], ["Br", "2i", 0.1829, 0.9248, 0.614], ["Br", "2i", 0.2007, 0.6311, 0.3263], ["Br", "2i", 0.2954, 0.1676, 0.373], ["Br", "2i", 0.3164, 0.3822, 0.5633], ["Br", "2i", 0.3326, 0.7038, 0.8405], ["Br", "2i", 0.3573, 0.8594, 0.0932], ["Br", "2i", 0.3603, 0.3959, 0.8352], ["Br", "2i", 0.4254, 0.8712, 0.3707]], "relaxed_in": "r²SCAN+U+rVV10 (U = 1.7 eV on Mn)", "starting_structure": "a calculated one from the Alexandria database"}, "ground_state": {"method": "r²SCAN+U+rVV10", "program": "dft", "energy_above_hull_meV_per_atom": 48, "magnetic_order": "antiferromagnetic"}, "notes_on_the_results": {"notes": ["The DFT code has no result, since this run didn't finish.", "The remaining notes are on the crystal's structure and ground state.", "The crystal's relaxation began in space group P2_1/c with 20 atoms in the primitive cell, and didn't keep that symmetry.", "Against the structure on which the magnetic orders were first compared, the lowest one's relaxation strains the crystal by up to 1.9% and shifts atoms by up to 0.46 Å.", "The ground state's band edges weren't searched for again with spin–orbit coupling, so its gap with that may be too wide."]}, "run_times": {"this_calculation": ["r²SCAN+U+rVV10 single point with density of states, out of memory (80 atoms, 36 k-points, 120-point k-mesh for the density of states, spin-polarised): 19 min on 32 vCPUs (Intel Xeon)."]}}